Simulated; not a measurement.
{"formula": "La2CoO5", "space_group": "P1", "property": "relaxed structure and formation energy", "method": {"name": "r²SCAN+U (U = 2.3 eV on Co)", "program": "dft", "known_error": "On oxides and halides with a U in our tests, it missed measured formation enthalpies by 0.03 eV per atom and volumes by 1% on average. Its competing phases and elements may have used one too. Put on one zero, their energies agreed within 0.13 meV per atom in nine of ten, but about one magnetic run in fifty ended in another state."}, "notes": ["DFT took every step of the relaxation. No distortion of lower symmetry was looked for, except any that an order of spins or orbitals brings, so the crystal may be unstable against one.", "The hull is built from a list of measured and predicted phases of these elements, in the same method. Most of those were relaxed by a learned potential and then loosely by DFT, which in a few left the potential's cell as it was.", "The energies of the metals with a U, and of O₂, F₂ and Cl₂, each have a shift that is fitted to measured formation enthalpies.", "A label such as La1 counts that element's sites, in the structure's order.", "The formation energy is relative to double hcp La, Co's fitted energy and O₂'s fitted energy.", "Our list of phases has no other structure of this formula, so none was compared.", "Its gap is called direct or indirect in the zone of the magnetic cell, which is twice as large as the crystal's primitive cell and folds its bands.", "In our tests on oxides, the gap in r²SCAN with a U missed measured ones by 0.5 eV on average, and was about as often too wide as too narrow.", "r²SCAN+U can choose the wrong magnetic order, or give one to a crystal that really has none."], "caution": "Some of these results are doubtful; see the notes after them.", "values": {"formation_energy_eV_per_atom": -2.715, "energy_above_hull_meV_per_atom": 92, "band_gap_eV": 0.64, "gap_is_direct": true, "least_direct_gap_eV": 0.64, "density_g_per_cm3": 5.66, "volume_Å3_per_atom": 15.28, "magnetic_order": "antiferromagnetic", "kind_of_order_is_decided_in_this_method": false, "net_moment_μB_per_formula_unit": 0.0, "dimensions_of_bonding": 3, "is_polar": true, "nearest_neighbours_Å": {"Co–O": 1.75, "La–O": 2.37}, "neighbours": {"La1, La5, La7 and La8": "7 O at 2.37 to 2.56 Å", "La2, La3, La4 and La6": "8 O at 2.39 to 2.75 Å [LaO₈ cube]", "Co1, Co2, Co3 and Co4": "5 O (4 at 1.75 to 1.85 and 1 at 2.41 to 2.43 Å)", "O1, O9, O11 and O18": "4 La at 2.37 to 2.49 Å", "O2, O3, O4, O6, O7, O8, O10, O12, O13, O17, O19 and O20": "1 Co at 1.75 to 1.85 Å and 3 La at 2.44 to 2.75 Å", "O5, O14, O15 and O16": "2 Co (1 at 1.81 to 1.82 and 1 at 2.41 to 2.43 Å) and 2 La at 2.43 to 2.49 Å"}, "shortest_distances_of_other_pairs_Å": {"La–Co": 3.34, "La–La": 3.87}, "lowest_mixture_of_other_formulas": [{"formula": "LaCoO3", "space_group": "R-3c", "share_of_atoms": 0.625, "formation_energy_eV_per_atom": -2.546, "structure_is_from": "the Materials Project"}, {"formula": "La2O2(O2)", "space_group": "C2/m", "share_of_atoms": 0.375, "formation_energy_eV_per_atom": -3.24, "structure_is_by_analogy": true}], "energy_above_that_mixture_meV_per_atom": 92, "lower_form_from_a_second_start": {"space_group": "P1", "cell": {"a": 4.049, "b": 10.959, "c": 11.017, "alpha": 90.01, "beta": 90.12, "gamma": 90.62}, "sites": [["La", "1a", 0, 0, 0], ["La", "1a", 0.0075, 0.5477, 0.2784], ["La", "1a", 0.0001, 0.0528, 0.6455], ["La", "1a", 0.507, 0.2775, 0.146], ["La", "1a", 0.5112, 0.8313, 0.4234], ["La", "1a", 0.5012, 0.7814, 0.7769], ["La", "1a", 0.507, 0.3328, 0.4997], ["La", "1a", 1.0001, 0.4995, 0.9255], ["Co", "1a", 0.4554, 0.712, 0.0798], ["Co", "1a", 0.4545, 0.2126, 0.8439], ["Co", "1a", 0.9552, 0.6216, 0.5786], ["Co", "1a", 1.0558, 0.1164, 0.3442], ["O", "1a", 0.0009, 0.8994, 0.8101], ["O", "1a", 0.0146, 0.9637, 0.4002], ["O", "1a", 0.001, 0.2117, 0.4819], ["O", "1a", 0.0141, 0.4692, 0.5161], ["O", "1a", 0.0148, 0.6713, 0.0819], ["O", "1a", 0.4944, 0.364, 0.9012], ["O", "1a", 0.514, 0.6889, 0.2419], ["O", "1a", 0.5062, 0.6197, 0.9388], ["O", "1a", 0.5075, 0.4249, 0.3087], ["O", "1a", 0.5068, 0.1174, 0.9822], ["O", "1a", 0.5012, 0.9322, 0.6126], ["O", "1a", 0.5107, 0.1926, 0.6816], ["O", "1a", 0.4943, 0.8645, 0.0249], ["O", "1a", 0.53, 0.6725, 0.5837], ["O", "1a", 0.4947, 0.1547, 0.3415], ["O", "1a", 1.0132, 0.1716, 0.8414], ["O", "1a", 1.0002, 0.6299, 0.7374], ["O", "1a", 1.004, 0.4003, 0.1121], ["O", "1a", 0.9962, 0.1387, 0.1816], ["O", "1a", 1.0085, 0.7064, 0.4387]]}}, "structure": {"cell": {"a": 4.068, "b": 10.886, "c": 11.041, "alpha": 90.03, "beta": 90.58, "gamma": 90.44}, "sites": [["La", "1a", 0, 0, 0], ["La", "1a", -0.0032, 0.5627, 0.2787], ["La", "1a", 0.0072, 0.063, 0.6483], ["La", "1a", 0.4865, 0.29, 0.1481], ["La", "1a", 0.5008, 0.8532, 0.4268], ["La", "1a", 0.5015, 0.79, 0.7785], ["La", "1a", 0.5062, 0.3529, 0.5001], ["La", "1a", 0.9888, 0.5, 0.9266], ["Co", "1a", 0.4422, 0.7173, 0.0768], ["Co", "1a", 0.5538, 0.2176, 0.8501], ["Co", "1a", 0.9446, 0.6356, 0.5766], ["Co", "1a", 0.9481, 0.1359, 0.3498], ["O", "1a", 0.0055, 0.902, 0.8087], ["O", "1a", 0.0066, 0.9811, 0.4148], ["O", "1a", 0.0057, 0.2209, 0.4881], ["O", "1a", 0.0102, 0.4814, 0.5123], ["O", "1a", 0.0184, 0.6646, 0.0823], ["O", "1a", 0.4805, 0.3713, 0.9139], ["O", "1a", 0.4898, 0.7225, 0.2344], ["O", "1a", 0.4913, 0.6322, 0.9385], ["O", "1a", 0.4941, 0.4504, 0.3086], ["O", "1a", 0.499, 0.1324, 0.9881], ["O", "1a", 0.5029, 0.9509, 0.6183], ["O", "1a", 0.5069, 0.2235, 0.6925], ["O", "1a", 0.5076, 0.8718, 0.0124], ["O", "1a", 0.523, 0.6886, 0.582], ["O", "1a", 0.5241, 0.1878, 0.3443], ["O", "1a", 0.9731, 0.1639, 0.8445], ["O", "1a", 0.9897, 0.6299, 0.7342], ["O", "1a", 0.9866, 0.4022, 0.1179], ["O", "1a", 0.9898, 0.1304, 0.1924], ["O", "1a", 0.9977, 0.7207, 0.4385]], "relaxed_in": "r²SCAN+U (U = 2.3 eV on Co)", "before_relaxation": {"source": "a calculated one from the Alexandria database", "space_group": "P1", "cell": {"a": 4.095, "b": 10.914, "c": 11.085, "alpha": 90.04, "beta": 90.56, "gamma": 90.36}, "sites": [["La", "1a", 0, 0, 0], ["La", "1a", 0.0006, 0.56, 0.28], ["La", "1a", 0.007, 0.0602, 0.6499], ["La", "1a", 0.491, 0.2874, 0.15], ["La", "1a", 0.5018, 0.8483, 0.4299], ["La", "1a", 0.5034, 0.7875, 0.7799], ["La", "1a", 0.5089, 0.3477, 0.4999], ["La", "1a", 0.9919, 0.4999, 0.9298], ["Co", "1a", 0.4396, 0.7177, 0.0794], ["Co", "1a", 0.558, 0.2177, 0.8506], ["Co", "1a", 0.9414, 0.6302, 0.5789], ["Co", "1a", 0.9489, 0.1308, 0.3504], ["O", "1a", 0.0063, 0.8991, 0.8103], ["O", "1a", 0.007, 0.9766, 0.4154], ["O", "1a", 0.0086, 0.2172, 0.4893], ["O", "1a", 0.0121, 0.477, 0.5148], ["O", "1a", 0.0216, 0.6616, 0.0852], ["O", "1a", 0.4838, 0.3708, 0.9142], ["O", "1a", 0.4898, 0.7205, 0.2375], ["O", "1a", 0.4933, 0.6312, 0.9406], ["O", "1a", 0.4972, 0.4479, 0.3101], ["O", "1a", 0.4987, 0.1312, 0.9889], ["O", "1a", 0.5032, 0.9487, 0.62], ["O", "1a", 0.5079, 0.2216, 0.6925], ["O", "1a", 0.5083, 0.8713, 0.0155], ["O", "1a", 0.5251, 0.6867, 0.5849], ["O", "1a", 0.5276, 0.185, 0.3448], ["O", "1a", 0.9722, 0.1609, 0.8447], ["O", "1a", 0.9894, 0.6265, 0.7372], ["O", "1a", 0.9901, 0.3994, 0.1195], ["O", "1a", 0.9927, 0.128, 0.1923], ["O", "1a", 0.998, 0.7166, 0.4404]]}}, "notes_on_the_results": {"notes": ["Through its 7 to 8 O, each La shares edges with 7 to 9 La and 2 to 3 Co, and corners with 0 to 3 Co. Through its 5 O, each Co shares edges with 5 La, and corners with 3 La and 2 Co (Co–O–Co 147 to 148°).", "Started from a learned potential's guess instead, DFT relaxes the crystal into another form, with space group P1 and 15.28 Å³ per atom, which is 4 meV per atom lower. That form is antiferromagnetic, with moments of up to 2.97 μB within atomic spheres.", "Neighbours in that form: La1, La5, La7 and La8 have 7 O at 2.33 to 2.62 Å. La2, La3, La4 and La6 have 8 O at 2.41 to 2.88 Å [LaO₈ cube]. Co1, Co2, Co3 and Co4 have 5 O (4 at 1.76 to 1.87 and 1 at 2.31 to 2.39 Å). O1, O9, O11 and O18 have 4 La at 2.33 to 2.48 Å. O2, O6 and O13 have 1 Co at 1.78 to 1.79 Å and 3 La (2 at 2.50 to 2.53 and 1 at 2.86 to 2.88 Å). O3, O4, O7, O8, O10, O12, O17, O19 and O20 have 1 Co at 1.76 to 1.87 Å and 3 La at 2.39 to 2.76 Å. O5, O14, O15 and O16 have 2 Co (1 at 1.82 to 1.84 and 1 at 2.31 to 2.39 Å) and 2 La at 2.44 to 2.62 Å. The shortest La–Co distance is 3.34 Å and La–La 3.86 Å.", "The other values and the later notes are of the crystal, and not of that form.", "The relaxed crystal is itself among the listed phases, one from Alexandria.", "The magnetic order is undecided, since the lowest states are too close to rank with confidence.", "Occupations of the d shells' natural orbitals, out of 1 for each spin, with U = 2.3 eV on Co: Co1, majority 1.00, 0.99 × 3, 0.72 and minority 0.97, 0.47, 0.35, 0.26, 0.24; Co2, majority 1.00, 0.99 × 3, 0.72 and minority 0.97, 0.48, 0.34, 0.26, 0.24; Co3, majority 1.00, 0.99 × 3, 0.72 and minority 0.97, 0.47, 0.34, 0.26, 0.24; Co4, majority 1.00, 0.99 × 3, 0.72 and minority 0.97, 0.47, 0.34, 0.26, 0.24.", "The electrons with a U may settle in several states, and this is the lowest that a search found in this cell."]}, "run_times": {"relaxation_and_ground_state": ["The learned potential PET-OMat, first guess at the structure, which DFT may not use (32 atoms): 18 s on 4 vCPUs (AMD EPYC).", "r²SCAN+U single point, 125 runs: from 27 s (32 atoms, 40 k-points, light settings) to 23 min (64 atoms, 96 k-points, spin-polarised) on 16 vCPUs, summing to 4.8 h.", "r²SCAN+U search for the lowest filling of the orbitals, 2 runs (32 atoms, 6 k-points, spin-polarised, light settings): 6.0 to 9.5 min each on 4 vCPUs (AMD EPYC).", "r²SCAN+U search for the lowest filling of the orbitals, 2 runs (64 atoms, 4 k-points, spin-polarised, light settings): 74 to 88 s each on 16 vCPUs (AMD EPYC).", "r²SCAN+U relaxation, unconverged (32 atoms, 80 k-points, spin-polarised, 31 steps): 22 min on 16 vCPUs (AMD EPYC).", "r²SCAN+U relaxation, 14 runs: from 74 s (32 atoms, 40 k-points, 8 steps) to 19 min (64 atoms, 60 k-points, spin-polarised, 12 steps) on 16 vCPUs (AMD EPYC), summing to 93 min.", "r²SCAN+U relaxation (64 atoms, 96 k-points, spin-polarised, 9 steps): 9.3 min on 32 vCPUs (AMD EPYC).", "r²SCAN+U single point with band energies, 2 runs (64 atoms, 48 k-points, spin-polarised): 5.3 min (bands at 29 k-points) and 8.6 min (bands at 106 k-points) on 16 vCPUs (AMD EPYC).", "Together these used 118 vCPU-hours."]}}